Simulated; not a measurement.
{"subject": "Diffusion of one Cu adatom on Cu(100) with W in a quarter of its top layer", "series": ["Adatoms on Cu(100) with W in a quarter of its top layer, in which the adatom changes", "Cu adatoms on Cu(100), with a solute in a quarter of its top layer, in which the solute changes"], "substrate": "The cell has Cu₇₆W₄ and one adatom, in 10.08 × 10.08 Å at 90°, and is 22.6 Å high. It was cut from the fcc crystal (a = 3.564 Å in PBEsol), with close-packed rows along x, and its lowest 32 atoms are held. The added element's arrangement is a chosen model, p(2×2), and wasn't compared with others, such as mixed, clustered or misfitted ones. In PBEsol the slab's moments of over 0.3 μB are of both signs. The clean slab was relaxed in each semilocal method, also from one random shake, which found nothing lower by over 0.02 eV. No other reconstruction was tried, whatever the real face does.", "method": {"PBEsol": "Plane-wave PAW in the DFT code, with a cutoff of 420 eV (the middle of a smooth one), 3 × 3 k-points centred on Γ, Gaussian smearing of 0.15 eV extrapolated to zero, and a dipole correction. Spin is collinear, with a free moment. Each site and saddle is converged to 0.03 eV/Å on DFT's own forces, and each saddle's DFT curvature along its path is negative or nearly zero, unless a doubt says otherwise. Forces had an SCF tolerance of 1e-6 eV an atom, which is looser than the default. Each energy had the default, and the program's search for lower electronic states. In a magnetic slab that search keeps the order of the slab's moments.", "r²SCAN+rVV10": "Converged in the same way at its own lattice constant (-0.1%), with a cutoff of 450 eV. Its points began at PBEsol's, and it had no search of its own for other sites or paths.", "RPBE": "Converged in the same way at its own lattice constant (+3.1%), with a cutoff of 420 eV. PBEsol's points didn't give its barriers, so it had a search of its own, from those paths.", "search": "The learned potential PET-MAD-S v1.6.0 and then PET-OMAD-S v1.0.0, corrected to this case's 25 PBEsol points, proposed the structures. From 9 unlike places it found 1 site and traced 2 paths between sites, and 5 exchanges with one surface atom, of which DFT followed the lowest if it came within about 0.6 eV of the hops. Every energy here is DFT's, but which sites a saddle joins, and the stability of each point in other directions, rest on that corrected potential.", "left_out": "The energies have no zero-point or thermal part, and no spin–orbit coupling. The cell is neutral, and the surface has no defects but those named."}, "known_errors": ["No measurement on a strained, capped, alloyed or partly covered metal was compared. Against 87 measured barriers on flat faces, mostly of metals, r²SCAN+rVV10's median error is 26% (0.08 eV), more often too high than too low, which misses our mark of 20%. Between cases that share an adatom or a substrate and differ by over 0.1 eV, it has the right order in 169 of 186 pairs, with a mean error of 47% of the mean difference. The measurements have errors too, and those of different laboratories sometimes differ severalfold. On the 67 that all three have, the median errors are 25% in r²SCAN+rVV10, 26% in PBEsol and 19% in RPBE.", "Against 26 measured adsorption energies of metal atoms, nearly all on metals, r²SCAN+rVV10's median error is 26% (0.53 eV; always guessing the measured median gives 15%), and it binds too strongly in 21. That misses our mark of 10%.", "A harder search from other starts, begun on another potential, was made for 24 random cases of this sort. It changed none of 31 barriers by over 0.03 eV, and 2 more had a value in only one of the searches. Rearranged structures are only met by chance, and it met one over 0.1 eV below the usual search's lowest in 1 of those cases. In one its lowest site was 1.6 eV (20%) higher.", "In 15 random cases on flat metals, two more layers with a finer k-mesh and more vacuum changed barriers by a mean of 0.01 eV (2% of their mean size) and at most 0.03 eV, and adsorption energies by a mean of 0.04 eV (1% or less of their mean size) and at most 0.14 eV. In 1 case the larger cell gave no barrier. In one more the two cells' lowest sites were unlike structures, 2.8 eV apart.", "In 11 random cases on flat metals, a wider cell changed barriers by a mean of 0.01 eV (3% of their mean size) and at most 0.07 eV, and adsorption energies by a mean of 0.04 eV (1% of their mean size) and at most 0.11 eV. In one more the two cells' lowest sites were unlike structures, 1.1 eV apart."], "meanings": "An adsorption energy is from the clean slab and the free atom, and is negative where the atom binds. A barrier for hopping is the highest saddle on the lowest route that was found from the adatom's lowest site to a copy of it, less that site's energy. A structure counts as rearranged, and not as a site, if an atom of the slab has left its place, or if the adatom lies over 2 Å below where it would touch the slab from above (by covalent radii).", "doubts": ["Some of these results are doubtful; see the notes after them."], "energies_eV": {"barrier for hopping, in the easiest direction": {"PBEsol": 0.528, "r²SCAN+rVV10": 0.527, "RPBE": 0.483}, "adsorption energy": {"PBEsol": -3.786, "r²SCAN+rVV10": -3.785, "RPBE": -2.908}}, "not_found": ["The barrier for exchange with a surface atom isn't given, as the searches disagree on the route. PBEsol's has its top at 0.49 eV, and at 0.54 in RPBE, whose own search found another at 0.08. Which of them is right wasn't settled."], "agreement_between_methods": ["The barrier for hopping spans 0.045 eV among these 3 methods, or 9% of their mean size.", "The adsorption energy spans 0.878 eV among these 3 methods, or 25% of their mean size.", "They agree on the sign of each energy that more than one of them gives."], "rates_per_second": {"about": "At 25, 100, 250 and 400 °C, for crossing one copy of that saddle from the site that its barrier counts from, by transition-state theory with no tunnelling or recrossing. Every method takes PBEsol's prefactors, which treat the adatom alone, on a held slab, as a quantum harmonic oscillator. The prefactors haven't been checked against measurements, and an error of 0.1 eV in a barrier changes a rate 49-fold at 25 °C and 5.6-fold at 400 °C.", "hopping, in the easiest direction": {"prefactor": "3.9e12, 3.8e12, 3.8e12, 3.8e12 (from vibrations of 3.3, 4.0 and 5.5 THz at the site, and 3.2 and 5.9 THz across the saddle)", "PBEsol": "4.6e3, 2.8e5, 3.1e7, 4.3e8", "r²SCAN+rVV10": "4.8e3, 2.9e5, 3.2e7, 4.3e8", "RPBE": "2.6e4, 1.1e6, 8.5e7, 9.2e8", "fastest_over_slowest": "5.8, 4.1, 2.7, 2.2"}}, "routes_in_PBEsol": {"barrier for hopping, in the easiest direction": "Routes of this height span the whole plane. On the corrected potential one of them has 2 moves, of 2.7 and 2.4 Å, and advances by (5.0, 0.0) Å."}, "sites_and_saddles_in_PBEsol": {"lowest site": {"place": "a fourfold hollow", "nearest_neighbours_A": "1 Cu at 2.40, 2 Cu at 2.42, 1 W at 2.46", "height_over_the_clean_slab's_outermost_atom_A": 1.51, "most_displaced_atom_of_the_slab": "Cu, by 0.12 Å", "adatom's_Bader_charge_e": -0.09, "adatom's_Hirshfeld_moment_muB_along_the_top_layer's": 0.0, "change_in_the_work_function_eV": -0.08, "atoms_around_the_adatom_A": "Cu 0.00 0.00 0.00; Cu -1.26 -1.27 -1.60; Cu -1.19 1.34 -1.63; Cu 1.34 -1.19 -1.63; W 1.38 1.37 -1.50; Cu 0.09 0.08 -3.39; Cu -2.44 0.08 -3.41; Cu 0.08 -2.44 -3.41"}, "saddle of the hop": {"energy_over_the_lowest_site_eV": 0.528, "place": "0.3 Å from a bridge", "nearest_neighbours_A": "1 Cu at 2.32, 1 W at 2.42", "height_over_the_clean_slab's_outermost_atom_A": 1.87, "most_displaced_atom_of_the_slab": "Cu, by 0.07 Å", "adatom's_Bader_charge_e": -0.09, "adatom's_Hirshfeld_moment_muB_along_the_top_layer's": 0.0, "change_in_the_work_function_eV": -0.15, "adatom's_rough_share_of_the_motion_along_the_path": 0.96, "atoms_around_the_adatom_A": "Cu 0.00 0.00 0.00; Cu -1.03 0.00 -2.08; W 1.53 0.00 -1.88; Cu -0.96 2.51 -1.93; Cu -0.96 -2.51 -1.93; Cu 1.56 -2.52 -2.03; Cu 1.56 2.52 -2.03; Cu 0.29 1.26 -3.77; Cu 0.29 -1.26 -3.77; W -3.53 0.00 -1.87"}, "saddle of the exchange, whose barrier isn't given": {"energy_over_the_lowest_site_eV": 0.491, "nearest_neighbours_A": "1 Cu at 2.26, 1 Cu at 2.32, 1 Cu at 2.37, 1 W at 2.61, 1 Cu at 2.96, 1 W at 2.99", "height_over_the_clean_slab's_outermost_atom_A": 1.25, "most_displaced_atom_of_the_slab": "Cu, by 1.44 Å, with its neighbours 1 Cu at 2.26, 1 Cu at 2.29, 1 Cu at 2.41, 1 Cu at 2.51, 1 W at 2.53, 1 W at 2.54 Å", "adatom's_Bader_charge_e": -0.08, "adatom's_Hirshfeld_moment_muB_along_the_top_layer's": 0.0, "change_in_the_work_function_eV": 0.19, "adatom's_rough_share_of_the_motion_along_the_path": 0.02, "atoms_around_the_adatom_A": "Cu 0.00 0.00 0.00; Cu 2.15 -0.28 -0.64; Cu -1.31 -1.33 -1.37; Cu -1.35 1.41 -1.35; W 1.18 2.00 -1.19; Cu 0.05 0.20 -2.95; W 1.11 -2.53 -1.14; Cu 2.48 0.24 -3.08; Cu -0.04 -2.30 -3.27; Cu -2.51 0.24 -3.16; Cu -3.70 -0.92 -1.42; Cu -1.21 -3.76 -1.26"}}, "in_the_other_searches": {"RPBE": {"lowest site": {"place": "a fourfold hollow", "nearest_neighbours_A": "3 Cu at 2.51, 1 W at 2.52", "size_of_the_adatom's_moment_muB": 0.08}, "saddle of the easiest hop": {"place": "0.3 Å from a bridge", "nearest_neighbours_A": "1 Cu at 2.31, 1 Cu at 2.44", "size_of_the_adatom's_moment_muB": 0.0}}}, "clean_surface": {"work_function_eV": {"PBEsol": 4.61, "r²SCAN+rVV10": 4.69, "RPBE": 4.44}, "top_layer's_d_band_centre_from_the_Fermi_level_eV": {"PBEsol": {"Cu": -2.6, "W": -0.45}}, "largest_Hirshfeld_moment_of_an_atom_muB": {"PBEsol": 0.4, "r²SCAN+rVV10": 1.76, "RPBE": 1.66}}, "free_atom": {"moment_muB": {"PBEsol": 1.0, "r²SCAN+rVV10": 1.0, "RPBE": 1.0}}, "notes_on_the_results": {"doubts": ["The search in RPBE ended with a site or path that DFT hadn't converged and that might change a barrier.", "RPBE converged on a lower saddle than the one given, which the search's last paths don't include, so it may have missed a lower route.", "RPBE converged on a lower minimum than the one given, which the search's last paths don't include, so it may have missed a lower site."]}, "run_times": ["r²SCAN+rVV10 relaxation of a bulk metal in the DFT code (1 atoms): 8 s on 8 vCPUs (AMD EPYC).", "r²SCAN+rVV10 relaxation of a clean slab (80 atoms): 1,097 s on 16 vCPUs (AMD EPYC).", "PBEsol relaxation of a bulk metal in the DFT code (1 atoms): 7 s on 8 vCPUs (AMD EPYC).", "PBEsol relaxation of a clean slab, 2 runs (80 atoms): 72 to 1,019 s each on 16 vCPUs (AMD EPYC).", "search for sites and paths on the learned potential PET-MAD-S v1.6.0 (81 atoms): 618 s on 8 vCPUs (AMD EPYC).", "PBEsol single points that steer the search in the DFT code, 7 runs (81 atoms): 278 to 614 s each on 16 vCPUs (AMD EPYC).", "search for sites and paths on the learned potential PET-OMAD-S v1.0.0, corrected to the DFT points so far, 16 runs (81 atoms): 221 to 701 s each on 8 vCPUs (AMD EPYC, Intel Xeon).", "PBEsol points that settle a minimum, and its search for lower states, in the DFT code (81 atoms): 555 s on 16 vCPUs (AMD EPYC).", "PBEsol points that settle a saddle, and its search for lower states, in the DFT code, 3 runs (81 atoms): 765 to 914 s each on 16 vCPUs (AMD EPYC).", "PBEsol single point of a clean slab, with the search for lower states, in the DFT code (80 atoms): 892 s on 16 vCPUs (AMD EPYC).", "PBEsol states of a free atom in the DFT code (1 atoms): 11 s on 8 vCPUs (AMD EPYC).", "PBEsol single points for the adatom's vibrations in the DFT code, 2 runs (81 atoms): 369 to 570 s each on 16 vCPUs (AMD EPYC).", "r²SCAN+rVV10 single point of a clean slab, with the search for lower states, in the DFT code (80 atoms): 1,216 s on 16 vCPUs (AMD EPYC).", "r²SCAN+rVV10 states of a free atom in the DFT code (1 atoms): 31 s on 8 vCPUs (AMD EPYC).", "r²SCAN+rVV10 points that settle a minimum, and its search for lower states, in the DFT code (81 atoms): 2,019 s on 16 vCPUs (AMD EPYC).", "r²SCAN+rVV10 points that settle a saddle, and its search for lower states, in the DFT code, 3 runs (81 atoms): 1,516 to 2,444 s each on 16 vCPUs (AMD EPYC, Intel Xeon).", "RPBE relaxation of a bulk metal in the DFT code (1 atoms): 6 s on 8 vCPUs (AMD EPYC).", "RPBE relaxation of a clean slab, 2 runs (80 atoms): 41 to 694 s each on 16 vCPUs (AMD EPYC).", "RPBE single point of a clean slab, with the search for lower states, in the DFT code (80 atoms): 977 s on 16 vCPUs (AMD EPYC).", "RPBE states of a free atom in the DFT code (1 atoms): 11 s on 8 vCPUs (AMD EPYC).", "RPBE points that settle a minimum, and its search for lower states, in the DFT code, 9 runs (81 atoms): 611 to 2,851 s each on 16 vCPUs (AMD EPYC, Intel Xeon).", "RPBE points that settle a saddle, and its search for lower states, in the DFT code, 13 runs (81 atoms): 776 to 2,221 s each on 16 vCPUs (AMD EPYC, Intel Xeon).", "RPBE single points that steer the search in the DFT code, 12 runs (81 atoms): 127 to 825 s each on 16 vCPUs (AMD EPYC, Intel Xeon)."]}